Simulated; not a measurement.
{"formula": "TaNb3V4O20", "space_group": "Pm", "property": "band gap under pressure", "method": {"name": "r²SCAN, from cells of slightly less and more volume with the shape and atoms relaxed, at 0 K", "program": "dft", "known_error": "In our tests of r²SCAN on nine mostly stiff crystals without moments, the gap's dE/d ln V was on average 1.0 eV from the measured one and its dE/dP 7 meV per GPa, though a soft crystal's error per GPa can be many times that."}, "notes": ["The slopes leave out spin–orbit coupling, which can change them.", "The remaining notes are on the crystal's structure and ground state.", "In our tests on thirteen oxides of pentavalent V, the gap in r²SCAN was from 13% narrower than the measured one to 30% wider, and more often wider."], "caution": "Some of these results are doubtful; see the notes after them.", "values": {"gap_slope_with_pressure_meV_per_GPa": null, "gap_slope_with_log_volume_eV": null, "least_direct_gap_slope_with_log_volume_eV": null, "hydrostatic_bulk_modulus_GPa": 116}, "structure": {"cell": {"a": 6.979, "b": 5.555, "c": 11.901, "beta": 90.07}, "sites": [["Ta", "1a", -0.0009, 0, 0.0021], ["Nb", "1a", 0.1835, 0, 0.5017], ["Nb", "1b", 0.4964, 0.5, 0.384], ["Nb", "1b", 0.6854, 0.5, 0.8844], ["V", "1a", 0.3687, 0, 0.7888], ["V", "1a", 0.8095, 0, 0.2883], ["V", "1b", 0.3103, 0.5, 0.0967], ["V", "1b", 0.869, 0.5, 0.5969], ["O", "1a", 0.0158, 0, 0.3663], ["O", "1a", 0.1601, 0, 0.8655], ["O", "1a", 0.3123, 0, 0.6467], ["O", "1a", 0.8681, 0, 0.1472], ["O", "1b", 0.3666, 0.5, 0.2377], ["O", "1b", 0.5166, 0.5, 0.0204], ["O", "1b", 0.6618, 0.5, 0.5191], ["O", "1b", 0.8104, 0.5, 0.7382], ["O", "2c", 0.1817, 0.2502, 0.0658], ["O", "2c", 0.339, 0.2501, 0.4422], ["O", "2c", 0.4958, 0.2486, 0.8198], ["O", "2c", 0.6811, 0.2489, 0.3185], ["O", "2c", 0.839, 0.2501, 0.943], ["O", "2c", 0.997, 0.2513, 0.5667]], "relaxed_in": "r²SCAN", "starting_structure": "a calculated one from the Materials Project"}, "ground_state": {"method": "r²SCAN", "program": "dft", "energy_above_hull_meV_per_atom": 0, "band_gap_eV": 2.38, "band_gap_with_spin_orbit_eV": 2.37, "magnetic_order": "none"}, "notes_on_the_results": {"notes": ["With 2% less and more volume (steps of 0.02 in ln V), and the shape and atoms relaxed, the pressure changes by +2.28 and −2.38 GPa, which is a bulk modulus of 116 GPa. Each 1% of volume changes a by 0.42%, b by 0.28% and c by 0.30%, and the angles too.", "The r²SCAN gap changes by +8 meV when squeezed and by −45 meV when stretched. Those make no single slope. The squeezed side alone gives a dE/d ln V of −0.38 eV and the stretched side −2.26, and neither counts as a result.", "The least direct gap changes by −5 meV when squeezed and by −31 meV when stretched. Those make no single slope. The squeezed side alone gives a dE/d ln V of 0.25 eV and the stretched side −1.53, and neither counts as a result.", "Its elastic constants didn't settle whether the structure is mechanically stable, and these results are for it with its symmetry kept."]}, "run_times": {"this_property": ["r²SCAN relaxation in a fixed cell, 9 runs (28 atoms, 80 k-points): from 51 s to 1.8 min (both of those: 6 steps) on 16 vCPUs, summing to 11 min.", "r²SCAN single point with band energies, 3 runs (28 atoms, 24 k-points, bands at 32 k-points): 15 to 16 s each on 16 vCPUs (AMD EPYC), summing to 47 s.", "Together these used 3.2 vCPU-hours."]}}